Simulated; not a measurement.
{"formula": "Zr3Ir2Zn3", "space_group": "P-62m", "property": "orbital make-up of the electronic states", "method": {"name": "r²SCAN, with Löwdin's projections of the states", "program": "our DFT code", "known_error": "In our tests on 61 crystals, our DFT code and VASP agreed within 0.05 eV on a centre and 1 point on a share nine times in ten, but another choice of orbitals often changes a share by 10 to 60% of itself, and typically moves a centre by 0.1 eV, or by 0.3 for an early metal's d and 0.7 for a metal's p."}, "notes": ["Our DFT code projects the states on free atoms' orbitals, made orthogonal by Löwdin's method, and our own script averages over energy, so counts and shares are approximate.", "A shell's centre is the mean energy of the middle 80% of its filled states, over all its element's atoms, and its marks are the means around their 10% and 90% points. Its count includes its share of the bonds, so a formally empty shell has one too.", "In our tests against measurement (in arXiv:1505.05245 and arXiv:2007.11150), r²SCAN put the d states of Zn and Cd 1.6 to 3.2 eV too high.", "Energies are from the Fermi level, and states are counted down to −12 eV, or −17 for Zr 4d and Zn 3d. A shell may have gaps between its marks, so its centre is a mean and needn't be a level. Weight in a distant band can pull a mark far out, and the centre too.", "Densities of states are of both spins, and are converged to about 5%, except beside narrow peaks and in dips. Those at the Fermi level are averaged over about 0.1 eV, so beside a steep edge they take in its tail.", "The rest of the states lies in shells that aren't named, such as most elements' outer s, or in no orbital, as between the atoms. Most metals' empty p shells aren't projected on, so their neighbours' counts and shares take in part of that weight.", "These states are calculated without spin–orbit coupling, which would split Ir 5d."], "values": {"filled_shells": {"Zr 4d": {"electrons_per_atom": 3.3, "centre_eV": -2.65, "lower_mark_eV": -5.4, "upper_mark_eV": -0.4}, "Ir 5d": {"electrons_per_atom": 8.1, "centre_eV": -3.32, "lower_mark_eV": -4.8, "upper_mark_eV": -1.7}, "Zn 3d": {"electrons_per_atom": 10.0, "centre_eV": -7.3, "lower_mark_eV": -7.6, "upper_mark_eV": -7.1}}, "states_at_the_fermi_level_per_eV_per_atom": 0.58, "mean_states_per_eV_per_atom_in_ranges_from_the_fermi_level": {"−1.5 to 0 eV": 0.55, "−0.3 to 0 eV": 0.54, "0 to 0.3 eV": 0.67, "0 to 1.5 eV": 0.56}, "shares_at_the_fermi_level_percent": {"Zr 4d": 52, "Ir 5d": 14, "Zn 3d": 1, "the rest": 33}, "states_at_the_fermi_level_per_eV_per_atom_of_its_element": {"Zr 4d": 0.81, "Ir 5d": 0.32, "Zn 3d": 0.009}}, "structure": {"cell": {"a": 7.052, "c": 3.378}, "sites": [["Zr", "3f", 0.4154, 0, 0], ["Ir", "2d", "1/3", "2/3", 0.5], ["Zn", "3g", 0.7758, 0, 0.5]], "relaxed_in": "r²SCAN", "starting_structure": "a guess, made by putting other elements into a known structure and scaling its cell"}, "ground_state": {"method": "r²SCAN", "program": "our DFT code", "energy_above_hull_meV_per_atom": 113, "magnetic_order": "none"}, "notes_on_the_results": {"notes": ["Within 1.5 eV of the Fermi level the density of states, per eV and atom and averaged over about 0.1 eV, is highest (0.83) at the upper end of that range. Within 1.5 eV of the Fermi level it is lowest (0.31) at +0.90 eV."]}, "run_times": {"this_property": ["Our DFT code, r²SCAN single point with density of states (8 atoms, 396 k-points, 2,299-point k-mesh for the density of states): 80 s on 4 vCPUs (Intel Xeon)."]}}